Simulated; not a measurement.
{"formula": "BiSI", "space_group": "Pnma", "property": "relaxed structure and ground state", "method": {"name": "LDA", "program": "dft", "in_general": "The crystal is relaxed with density functional theory in a plane-wave PAW code, using LDA, the local density approximation, with spin. DFT starts from a learned potential's guess (PET-MAD or PET-OMat) where that lies near the starting structure, and from the starting structure too where the guess goes far. A few collinear magnetic orders are tried wherever a moment survives, and the relaxation keeps the starting symmetry unless such an order lowers it. All this is at 0 K, for perfectly ordered crystals, without zero-point energy, spin–orbit coupling, a Hubbard U or long-range dispersion forces.", "caveats": ["Spin–orbit coupling, which is left out, may narrow or close this gap. In our tests on 266 insulators with bismuth, pooled over methods from PBE and r²SCAN to hybrids and G₀W₀, it took 0.45 eV off the gap in the median, and up to 1.7.", "Its PAW files were made for PBE, and in tests two programs' LDA formation energies typically differed by 0.01 eV per atom, and by 0.02 in oxides."]}, "structure": {"cell": {"a": 8.312, "b": 4.108, "c": 10.013}, "sites": [["Bi", "4c", 0.1399, 0.25, 0.1237], ["S", "4c", 0.3381, 0.25, 0.4469], ["I", "4c", 0.5093, 0.25, 0.8327]], "relaxed_in": "LDA", "starting_structure": "a measured one from the Crystallography Open Database", "before_relaxation": {"space_group": "Pnma", "cell": {"a": 8.46, "b": 4.14, "c": 10.15}, "sites": [["Bi", "4c", 0.13, 0.25, 0.127], ["S", "4c", 0.325, 0.25, 0.46], ["I", "4c", 0.48, 0.25, 0.82]]}}, "values": {"volume_Å3_per_atom": 28.5, "density_g_per_cm3": 7.15, "formation_energy_eV_per_atom": -0.434, "band_gap_eV": 1.56, "least_direct_gap_eV": 1.59, "magnetic_order": "none"}, "measured": ["Measured at an unlisted temperature: a = 8.460 Å, b = 4.140 Å and c = 10.150 Å (Dönges, Zeitschrift für anorganische und allgemeine Chemie 263, 112, 1950; COD 1535800). The relaxed volume is 3.8% smaller. In the measured cell, the relaxed fractional coordinates put every atom within 0.28 Å of its measured place."], "notes_on_the_results": {"notes": ["Relaxed BiSI: space group Pnma, 12 atoms in the primitive cell, 28.50 Å³ per atom, 7.15 g/cm³", "Neighbours: Bi has 3 S (1 at 2.61 and 2 at 2.72 Å) and 4 I (2 at 3.18 and 2 at 3.59 Å) [1 more S at 3.63 Å]. S has 3 Bi (1 at 2.61 and 2 at 2.72 Å). I has 4 Bi (2 at 3.18 and 2 at 3.59 Å, the nearest two 80° apart). The shortest Bi–Bi distance is 3.97 Å.", "The strongest bonds, judged by their lengths, began as chains and now form a three-dimensional network. A bond that joins them, Bi–I, has shortened from 3.93 to 3.59 Å.", "DFT ends in this structure both from the starting structure and from a learned potential's guess.", "Formation energy: −0.434 eV per atom, from rhombohedral Bi (space group R-3m), orthorhombic S₈ (space group Fddd) and solid I₂ (space group Cmce).", "Magnetism: no moments survive from a start with parallel spins.", "Band gap (LDA): 1.56 eV, indirect, from a point near k = (0.01, 0, 0.44) to a point near k = (0.24, 0, 0.43). At their nearest, the two edges' k-points lie 0.17 Å⁻¹ apart. The least direct gap is 1.59 eV, at a point near k = (0.21, 0, 0.42). Spin–orbit coupling, which is left out, may narrow or close this gap. In our tests on 266 insulators with bismuth, pooled over methods from PBE and r²SCAN to hybrids and G₀W₀, it took 0.45 eV off the gap in the median, and up to 1.7. Here k is in the reciprocal axes of the conventional cell."]}, "run_times": {"this_calculation": ["LDA single point, 2 runs (12 atoms, 36 k-points, spin-polarised): 19 to 20 s each on 4 vCPUs (Intel Xeon).", "LDA relaxation, 3 runs (12 atoms): from 7 s (16 k-points, 4 steps) to 25 s (36 k-points, 10 steps) on 4 vCPUs (AMD EPYC), summing to 44 s.", "LDA relaxation (12 atoms, 120 k-points, 5 steps): 10 s on 16 vCPUs (AMD EPYC).", "LDA single point with band energies, 5 runs (12 atoms, 36 k-points): from 11 s (bands at 27 k-points) to 34 s (bands at 68 k-points) on 4 vCPUs (Intel Xeon), summing to 83 s.", "Together these used 14 vCPU-minutes."]}}